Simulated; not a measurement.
{"formula": "MgNi3C", "space_group": "Pm-3m", "property": "the elastic constants, and the bulk, shear and Young's moduli, in HSE06+D3", "method": {"name": "small strains in HSE06, starting from the crystal as relaxed in HSE06+D3", "program": "dft", "run_in": "HSE06+D3", "in_general": "The crystal is relaxed in HSE06, with D3 dispersion if its ground state is in HSE06+D3 or has layers, chains or molecules, and strained slightly along each independent direction, in its magnetic order. Each cell's atoms are relaxed on a coarse k-mesh, and r²SCAN's change of stress on a fine one corrects for that, except in magnetic, correlated or nearly gapless insulators. The moduli are Hill's means at 0 K. The DFT code relaxes the crystal and each strained cell's atoms, and gives the stresses. Our own scripts combine them and fit the constants.", "caveats": ["Those differ slightly, which adds to the error of any difference between the runs, and can by itself fail a check."]}, "caution": "Some of these results are doubtful; see the notes after them.", "values": {"bulk_modulus_in_HSE06+D3_in_GPa": null, "shear_modulus_in_HSE06+D3_in_GPa": null, "Young's_modulus_in_HSE06+D3_in_GPa": null}, "structure": {"cell": {"a": 3.73}, "sites": [["Mg", "1a", 0, 0, 0], ["Ni", "3c", 0, 0.5, 0.5], ["C", "1b", 0.5, 0.5, 0.5]], "relaxed_in": "HSE06+D3", "starting_structure": "a calculated one from the Materials Project"}, "notes_on_the_results": {"notes": ["There are no reliable elastic constants in HSE06+D3. A strained cell lies 27.4 meV per atom lower than it would if its stress were linear in the strain, so the stresses give no reliable elastic constants. That can happen where a strain lets an open shell's orbitals or spins settle into another state, or where the crystal is near an instability.", "A linear fit to the stresses all the same gives, in GPa, C₁₁ = 169, C₁₂ = 285, C₄₄ = 50.3 (atoms relaxed under strains of about 2%). By those the crystal would be mechanically unstable. These numbers may be far off, and don't count as results."]}, "run_times": {"this_calculation": ["r²SCAN+rVV10 relaxation in a fixed cell for the elastic constants, 4 runs (5 atoms, 18×18×18 k-mesh, spin-polarised, 1 step): 12 to 62 s each on 16 vCPUs, summing to 2.5 min.", "HSE06+D3 relaxation in a fixed cell for the elastic constants, 3 runs (5 atoms, 256 k-points, spin-polarised, 1 step): 84 s to 4.4 min each on 16 vCPUs, summing to 10 min.", "r²SCAN+rVV10 single point for the elastic constants, 10 runs (5 atoms, spin-polarised): from 4 s (256 k-points) to 8 s (500 k-points) on 4 vCPUs (AMD EPYC), summing to 67 s.", "r²SCAN+rVV10 single point for the elastic constants, 2 runs (5 atoms, 18×18×18 k-mesh, spin-polarised): 41 to 45 s each on 4 vCPUs (AMD EPYC).", "r²SCAN+rVV10 single point for the elastic constants, 4 runs (5 atoms, 18×18×18 k-mesh, spin-polarised): 52 s to 2.0 min each on 16 vCPUs, summing to 5.0 min.", "HSE06+D3 single point for the elastic constants, 2 runs (5 atoms, 500 k-points, spin-polarised): 4.8 to 5.5 min each on 16 vCPUs (AMD EPYC).", "Together these used 7.7 vCPU-hours."]}}